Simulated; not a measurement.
{"formula": "HfNb2Mo2", "space_group": "Cmcm", "property": "electric field gradients and quadrupole couplings", "method": {"name": "r²SCAN", "program": "dft", "known_error": "In our tests on 74 crystals, 83 quadrupole couplings of various elements lay typically 10% from the measured ones, and within 25% four times in five, though small ones can be far off."}, "notes": ["The gradients are for atoms at rest. Vzz is the tensor's principal value of largest size. A coupling is the size of eQVzz/h, for the isotope's tabulated quadrupole moment Q (Stone, IAEA, INDC(NDS)-0833, 2021). A site's number counts its element's sites in the structure's order.", "Spin–orbit coupling is left out, which can move the gradients at and beside Hf. In our tests it moved some heavy elements' by next to nothing, and Bi's in Bi₂Se₃ by over half."], "caution": "Some of these results are doubtful; see the notes after them.", "structure": {"cell": {"a": 3.278, "b": 22.863, "c": 4.697}, "sites": [["Hf", "4c", 0, 0.1471, 0.25], ["Nb", "4c", 0, 0.7577, 0.25], ["Nb", "4c", 0, 0.9509, 0.25], ["Mo", "4c", 0, 0.3513, 0.25], ["Mo", "4c", 0, 0.5459, 0.25]], "relaxed_in": "r²SCAN", "starting_structure": "a calculated one from the Alexandria database"}, "values": {"sites": {"Hf": {"Vzz_1e21_V_per_m2": -6.33, "asymmetry": 0.14, "isotope": "177Hf", "quadrupole_coupling_size_MHz": 515, "highest_NQR_line_MHz": 110}, "Nb1": {"Vzz_1e21_V_per_m2": -1.55, "asymmetry": 0.77, "Vzz_axis": "along a", "isotope": "93Nb", "quadrupole_coupling_size_MHz": 12.0, "highest_NQR_line_MHz": 1.9}, "Nb2": {"Vzz_1e21_V_per_m2": -1.07, "asymmetry": 0.91, "Vzz_axis": "along c", "isotope": "93Nb", "quadrupole_coupling_size_MHz": 8.25, "highest_NQR_line_MHz": 1.28}, "Mo1": {"Vzz_1e21_V_per_m2": -1.85, "asymmetry": 0.79, "isotope": "95Mo", "quadrupole_coupling_size_MHz": 0.983, "highest_NQR_line_MHz": 0.269}, "Mo2": {"Vzz_1e21_V_per_m2": -1.62, "asymmetry": 0.24, "isotope": "95Mo", "quadrupole_coupling_size_MHz": 0.863, "highest_NQR_line_MHz": 0.256}}}, "ground_state": {"method": "r²SCAN", "program": "dft", "energy_above_hull_meV_per_atom": 65, "magnetic_order": "none"}, "notes_on_the_results": {"notes": ["By Löwdin's projections, Nb1's d orbitals hold 4.34 electrons, and dxy + dx²−y² − (dxz + dyz)/2 − dz² is −0.03, with z along the axis of Vzz; Nb2's d orbitals hold 4.25 electrons, and dxy + dx²−y² − (dxz + dyz)/2 − dz² is +0.04, with z along the axis of Vzz. These counts move charge from anions to cations, so they compare only between sites with like neighbours, and to about 0.03 electron. A positive imbalance makes Vzz more positive, but uneven p orbitals, which aren't counted, often outweigh it.", "At Hf, Mo1 and Mo2, a coarser mesh of k-points may change the gradient by up to a quarter, or by 0.04 × 10²¹ V/m² where it is small.", "Where the asymmetry is near 1, Vzz's sign and axis say little."]}, "run_times": {"this_property": ["r²SCAN single point with electric field gradients, 2 runs (10 atoms): 19 s (1,120 k-points) and 27 s (2,250 k-points) on 16 vCPUs (AMD EPYC).", "r²SCAN single point (10 atoms, 540 k-points): 37 s on 4 vCPUs (AMD EPYC).", "Together these used 15 vCPU-minutes."]}}